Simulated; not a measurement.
{"material": "amorphous Al₇₇B₁₈Si₅ oxide", "family": "silicate glasses and oxynitrides", "design": {"base": "Al", "second": "B", "second_percent": 18, "third": "Si", "third_percent": 5, "fourth": null, "fourth_percent": 0, "nitrogen": 0}, "nominal_atomic_percent": {"Al": 30.5, "B": 7.13, "O": 60.4, "Si": 1.98}, "method": "One cell of this glass, which learned potentials quenched from the melt and DFT then relaxed. One cell's values scatter about the glass's. Springs kept the hot anions from pairing. So fast a quench leaves more disorder than a real glass has, and the composition may really crystallise or unmix. VASP then calculated the cells in r²SCAN+rVV10 at one k-point, without spin. A cell counts as relaxed if no force is over 0.15 eV/Å. A learned potential proposes how the ions follow a strain or a field, and directions in which it slides are pinned. That can leave one cell's modulus a fifth too high. The moduli are Voigt's averages, an upper bound. Neighbours are counted within 1.32 times the cation's usual distance to its three nearest anions, and their means are over the cations. The mean bond length averages each kind of bond's median. The formation energy is from the elements' crystals and molecules, whose runs had their own cutoff and k-meshes, with no correction. The electrons' responses are plain r²SCAN's. The spectrum is of independent electrons on a finer mesh, with the empty bands raised by HSE06's shift. Tauc's line is fitted where α is 30,000 to 200,000 per cm, and no gap is given where it ends well below the cells' lowest transitions. The index is at 633 nm, from ε∞ in a finite field, with that spectrum's dispersion.", "check_against_measurements": {"summary": "Against measurements on dense films and bulk glasses of oxides and oxynitrides, this method's mean error, and its root-mean-square error in a change, were: density 1% low and 5% (45 cases); Young's modulus 18% low and 21% (29 cases); index 1% high and 3% (34 cases); dielectric constant κ 3% low and 37% (76 cases); Tauc gap 13% low and 23% (31 cases, and 1 with no value). Over amorphous materials of all sorts, they were 1% high and 2% for 50 bond lengths, and 1% high and 13% for 53 coordination numbers. No formation energy or thermal conductivity was compared.", "properties": {"density": {"bar": "met", "least_change_taken_as_resolved": "12%"}, "Young's modulus": {"bar": "missed, with an error in a change of 21% (23% among films), against a bar of 11% and 64% for predicting no change", "least_change_taken_as_resolved": "26%"}, "refractive index": {"bar": "missed, with an error in a change of 4.1% among films, against a bar of 3.5% and 19% for predicting no change", "least_change_taken_as_resolved": "7%"}, "dielectric constant κ": {"bar": "missed, with an error in a change of 37% (45% among films), against a bar of 15% and 90% for predicting no change", "least_change_taken_as_resolved": "57%"}, "Tauc gap": {"bar": "missed, with an error in a change of 23%, against a bar of 9% and 39% for predicting no change", "least_change_taken_as_resolved": "26%"}, "mean bond length": {"bar": "missed, with an error in a change of 2.7% among films, against a bar of 2% and 22% for predicting no change", "least_change_taken_as_resolved": "4%"}, "mean coordination number": {"bar": "missed, with an error in a change of 13% (15% among films), against a bar of 10% and 69% for predicting no change", "least_change_taken_as_resolved": "17%"}}}, "atoms_in_the_cell": {"Al": 31, "B": 7, "O": 61, "Si": 2}, "density_g_per_cm3": 3.013, "youngs_modulus_gpa": 128.309, "mean_coordination": 4.5, "mean_bond_length_angstrom": 1.758, "formation_energy_ev_per_atom": -3.06, "bulk_modulus_gpa": 110.091, "shear_modulus_gpa": 49.132, "failures": [], "structure_from_the_learned_potential": {"cubic_cell_side_angstrom": 10.293, "positions_angstrom": {"Al": [[2.384, 6.52, 6.29], [6.863, 1.222, 3.551], [2.68, 5.948, 8.794], [5.024, 8.23, 9.626], [4.088, 0.466, 10.114], [5.946, 7.01, 2.943], [7.941, 6.22, 1.2], [2.383, 8.775, 8.169], [5.752, 3.958, 2.382], [8.942, 3.966, 5.79], [1.228, 1.657, 9.144], [0.735, 4.561, 0.8], [3.379, 5.048, 4.087], [9.343, 9.742, 4.373], [7.995, 9.313, 1.363], [4.829, 2.218, 4.832], [7.252, 5.017, 8.364], [7.943, 8.589, 8.324], [10.135, 1.369, 6.806], [7.21, 1.132, 6.245], [5.142, 9.98, 2.162], [3.06, 7.895, 3.193], [0.031, 7.849, 2.784], [9.963, 5.941, 8.17], [2.808, 1.623, 6.364], [5.34, 7.284, 6.918], [1.471, 9.185, 5.313], [8.218, 0.833, 8.875], [0.856, 7.213, 0.388], [2.75, 0.85, 3.154], [4.294, 3.169, 9.523]], "B": [[0.608, 9.798, 10.087], [0.655, 4.127, 3.525], [6.757, 5.712, 5.46], [6.47, 2.412, 9.155], [3.638, 4.038, 6.977], [4.497, 9.895, 6.221], [7.818, 2.203, 1.217]], "O": [[1.943, 4.487, 3.299], [0.035, 4.14, 4.714], [9.113, 7.415, 7.961], [6.233, 7.96, 8.346], [4.491, 6.612, 10.212], [5.05, 0.967, 3.478], [1.218, 1.597, 2.747], [5.345, 1.757, 9.788], [6.91, 0.112, 2.161], [1.428, 2.069, 7.28], [3.536, 0.422, 1.575], [6.664, 5.444, 2.249], [10.282, 8.702, 0.237], [0.096, 8.23, 4.502], [1.665, 7.591, 2.037], [8.091, 10.063, 7.323], [6.059, 3.771, 8.919], [4.144, 2.81, 6.68], [6.6, 2.352, 4.941], [7.662, 2.21, 10.151], [0.278, 0.205, 5.524], [2.403, 5.259, 0.415], [0.674, 0.672, 0.485], [9.634, 6.551, 1.792], [3.497, 4.345, 8.345], [3.855, 9.387, 8.911], [3.027, 1.829, 4.653], [0.007, 3.822, 2.265], [2.048, 7.49, 9.403], [3.727, 6.849, 7.556], [6.988, 1.792, 8.005], [3.253, 4.856, 5.961], [8.985, 1.705, 1.716], [7.202, 7.751, 1.765], [4.704, 3.826, 3.803], [1.332, 5.708, 7.534], [2.817, 6.77, 4.569], [4.596, 4.059, 0.896], [1.693, 8.129, 6.662], [7.822, 0.196, 4.689], [1.276, 9.971, 8.879], [7.724, 4.944, 5.021], [5.325, 0.665, 6.145], [6.006, 6.588, 4.708], [0.725, 2.944, 0.161], [5.342, 9.47, 0.466], [4.068, 6.044, 2.523], [2.99, 1.862, 9.508], [9.321, 9.327, 2.602], [9.801, 1.425, 8.549], [4.768, 8.379, 2.902], [6.91, 2.653, 2.165], [8.847, 4.678, 7.509], [3.104, 10.181, 6.506], [6.374, 5.781, 6.858], [8.012, 9.634, 9.866], [4.874, 8.643, 5.991], [8.825, 2.249, 6.12], [0.146, 5.708, 9.902], [2.458, 9.475, 3.858], [7.684, 5.772, 9.859]], "Si": [[0.296, 1.994, 1.519], [3.912, 5.558, 0.984]]}}, "structure_relaxed_by_dft": {"cubic_cell_side_angstrom": 10.233, "positions_angstrom": {"Al": [[2.373, 6.453, 6.242], [6.782, 1.21, 3.523], [2.791, 5.961, 8.71], [5.052, 8.229, 9.416], [4.029, 0.471, 10.026], [5.956, 6.982, 3.005], [7.915, 6.08, 1.312], [2.402, 8.895, 7.996], [5.672, 3.902, 2.377], [9.006, 3.92, 5.869], [1.173, 1.832, 9.125], [0.707, 4.712, 1.126], [3.203, 4.973, 3.958], [9.291, 9.686, 4.308], [7.935, 9.234, 1.358], [4.731, 2.192, 4.805], [7.252, 4.939, 8.378], [8.0, 8.563, 8.226], [9.93, 1.178, 6.885], [7.15, 1.19, 6.189], [5.088, 9.902, 2.117], [3.061, 7.812, 3.155], [0.012, 7.704, 2.766], [9.963, 5.879, 8.249], [2.627, 1.645, 6.273], [5.389, 7.225, 6.684], [1.441, 9.11, 5.247], [8.18, 0.851, 8.91], [1.116, 7.27, 0.287], [2.7, 0.811, 3.105], [4.248, 3.169, 9.452]], "B": [[0.638, 9.811, 9.99], [0.52, 4.048, 3.519], [6.862, 5.659, 5.52], [6.38, 2.338, 9.11], [3.549, 3.981, 6.887], [4.422, 9.851, 6.141], [7.741, 2.151, 1.212]], "O": [[1.728, 4.566, 2.99], [0.185, 4.08, 4.807], [9.096, 7.32, 7.93], [6.268, 8.021, 8.119], [4.597, 6.595, 10.059], [4.965, 0.97, 3.416], [1.148, 1.538, 2.769], [5.272, 1.754, 9.815], [6.844, 0.088, 2.144], [1.286, 2.081, 7.23], [3.466, 0.369, 1.526], [6.586, 5.387, 2.349], [0.105, 8.673, 0.223], [0.071, 8.153, 4.472], [1.661, 7.521, 2.007], [8.366, 10.079, 7.29], [6.015, 3.693, 8.796], [4.048, 2.745, 6.603], [6.507, 2.373, 4.889], [7.565, 2.201, 10.091], [0.272, 0.203, 5.468], [2.451, 5.372, 0.35], [0.716, 0.757, 0.441], [9.559, 6.25, 2.038], [3.485, 4.316, 8.251], [3.906, 9.436, 8.731], [2.94, 1.818, 4.581], [9.985, 3.651, 2.394], [2.231, 7.573, 9.239], [3.819, 6.718, 7.382], [6.846, 1.599, 7.994], [3.089, 4.743, 5.848], [8.895, 1.565, 1.636], [7.207, 7.657, 1.808], [4.551, 3.785, 3.738], [1.364, 5.691, 7.562], [2.735, 6.675, 4.497], [4.593, 4.07, 0.864], [1.714, 8.068, 6.59], [7.759, 0.191, 4.659], [1.216, 9.992, 8.728], [7.837, 4.927, 5.041], [5.286, 0.65, 6.066], [6.086, 6.608, 4.819], [0.759, 3.091, 0.316], [5.294, 9.375, 0.432], [4.015, 6.043, 2.482], [2.944, 1.9, 9.433], [9.266, 9.208, 2.562], [9.687, 1.6, 8.625], [4.769, 8.324, 2.919], [6.866, 2.627, 2.17], [8.871, 4.597, 7.58], [3.014, 10.161, 6.456], [6.442, 5.697, 6.885], [7.989, 9.543, 9.806], [4.732, 8.595, 5.867], [8.735, 2.22, 6.133], [0.195, 5.813, 9.988], [2.447, 9.385, 3.814], [7.648, 5.627, 9.911]], "Si": [[0.246, 2.028, 1.551], [3.964, 5.597, 0.919]]}}, "run_times": ["melt and quench on the learned potential PET-MAD-S 1.6 (with VASP's single points, to correct its pressure), 6 runs (101 atoms): 5,115 to 7,862 s each on 4 vCPUs (AMD EPYC, Intel Xeon).", "r²SCAN+rVV10 relaxation in VASP, 6 runs (101 atoms): 239 to 658 s each on 16 vCPUs (AMD EPYC, Intel Xeon).", "r²SCAN response to a field in VASP, 4 runs (101 atoms): 446 to 848 s each on 16 vCPUs (AMD EPYC, Intel Xeon).", "r²SCAN+rVV10 force constants in VASP, 4 runs (101 atoms): 342 to 526 s each on 16 vCPUs (AMD EPYC, Intel Xeon).", "r²SCAN+rVV10 elastic constants in VASP, 6 runs (101 atoms): 420 to 846 s each on 16 vCPUs (AMD EPYC, Intel Xeon).", "HSE06 levels in VASP, 4 runs (101 atoms): 81 to 123 s each on 16 vCPUs (AMD EPYC, Intel Xeon).", "r²SCAN optical spectrum in VASP, 4 runs (101 atoms): 201 to 590 s each on 16 vCPUs (AMD EPYC, Intel Xeon)."]}